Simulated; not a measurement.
{"formula": "Mg2GeSe4", "space_group": "Pnma", "property": "point defect", "of": {"defect": "Ge on Se's site", "site": ["Se", "8d", 0.168, 0.5157, 0.2458]}, "method": {"name": "DD-RSH-CAM supercell at one k-point, with the atoms held where r²SCAN left them after a search in PBEsol, and corrected for its size", "program": "VASP 6.6.1, with our DFT code for the band gap and the permittivities, and pydefect 0.10.1 for the correction", "known_error": "This sort of defect wasn't checked systematically, but donors' levels deeper than 0.1 eV were 0.4 eV from measured ones on average, and anion vacancies' 0.2 eV."}, "notes": ["The remaining notes are on the crystal's structure and ground state.", "The gap in r²SCAN is typically 20 to 30% too narrow, by our tests."], "caution": "Some of these results are doubtful; see the notes after them.", "structure": {"cell": {"a": 13.503, "b": 7.856, "c": 6.341}, "sites": [["Mg", "4a", 0, 0, 0], ["Mg", "4c", 0.2312, 0.25, 0.4968], ["Ge", "4c", 0.4116, 0.25, 0.9108], ["Se", "4c", 0.0709, 0.25, 0.748], ["Se", "4c", 0.4073, 0.25, 0.2787], ["Se", "8d", 0.168, 0.5157, 0.2458]], "relaxed_in": "r²SCAN", "starting_structure": "a calculated one from the Materials Project"}, "values": {"host_band_gap_eV": 2.93, "stable_charges": [4, 3, 2, 0, -1, -2], "further_charges_may_be_stable": true, "transition_levels": [{"charges": "+4/+3", "above_valence_band_eV": 0.33, "below_conduction_band_eV": 2.6}, {"charges": "+3/+2", "above_valence_band_eV": 0.5, "below_conduction_band_eV": 2.43}, {"charges": "+2/0", "above_valence_band_eV": 1.48, "below_conduction_band_eV": 1.45}, {"charges": "0/-1", "above_valence_band_eV": 2.39, "below_conduction_band_eV": 0.54}, {"charges": "-1/-2", "above_valence_band_eV": 2.47, "below_conduction_band_eV": 0.46}]}, "ground_state": {"method": "r²SCAN", "program": "our DFT code", "energy_above_hull_meV_per_atom": 0, "magnetic_order": "none"}, "notes_on_the_results": {"notes": ["Charges from +4 to −2 were calculated, in a supercell of 56 atoms whose images lie 10.1 Å apart. There, at one mean-value k-point, away from Γ, VASP relaxed 28 defect structures with PBEsol, and then, with r²SCAN, the best at each charge that the defect held. A relaxation stops, often at its first step in the second functional, once it is predicted to gain under 4 meV more in the first or 8 meV in the second, and that gain is counted. One that runs out of steps may have up to 50 meV left. The size correction (after Kumagai and Oba) uses a static permittivity of 9.8 to 11.5 by axis. Of three sites it is on the one that is lowest at a charge of −2, by 0.37 and 0.45 eV in PBEsol. Its other charges were started only there, and on another site its levels may differ.", "VASP then ran DD-RSH-CAM on seven of the defect's structures and on the perfect cell, with the atoms held. Those are the states that were stable in r²SCAN or might become so, and the hybrid hasn't tested any other charge. The valence-band top is the perfect cell's highest level, moved by r²SCAN's step from its k-point to the true top, and the gap of 2.9 eV is DD-RSH-CAM's by our DFT code. DD-RSH-CAM's share of exact exchange falls from 100% at short range to 17% at long range, which is the inverse of the crystal's electronic permittivity, and is half way between at 0.4 Å.", "As the Fermi level rises through the gap, the defect's charge goes from +4 to +3, then +2, then 0, then −1, then −2. (+4/+3) lies 0.33 eV above the valence-band top and 2.60 eV below the conduction-band bottom. (+3/+2) lies 0.50 eV above the valence-band top and 2.43 eV below the conduction-band bottom. (+2/0) lies 1.48 eV above the valence-band top and 1.45 eV below the conduction-band bottom. It takes more than one electron at once (negative U), and there the charge +1 lies 0.47 eV higher. (0/−1) lies 2.39 eV above the valence-band top and 0.54 eV below the conduction-band bottom. (−1/−2) lies 2.47 eV above the valence-band top and 0.46 eV below the conduction-band bottom.", "Counting from the valence-band top, the study from r²SCAN's energies, in HSE06's gap of 2.4 eV, has (+3/+2) at 0.18 eV; (+2/0) at 1.18 eV; (0/−1) at 1.95 eV; (−1/−2) at 2.13 eV. That puts (+3/+2) 2.24 eV, (+2/0) 1.25 eV, (0/−1) 0.48 eV and (−1/−2) 0.29 eV below HSE06's conduction-band bottom.", "At a charge of −2, it has 1 Ge at 2.42 Å, 1 Se at 2.63 Å and 2 Mg at 2.74 to 2.78 Å, where Se had 1 Ge at 2.38 Å and 3 Mg at 2.76 to 2.78 Å (of which 1 Mg is now 3.42 Å away), and lies 0.5 Å off the site, and one Se atom has moved 0.9 Å towards the defect's site. At a charge of −1, with one unpaired electron and 55% of the atoms' spin on one Ge, it has 1 Ge at 2.46 Å, 1 Se at 2.50 Å and 2 Mg at 2.80 to 2.96 Å, where Se had 1 Ge at 2.38 Å and 3 Mg at 2.76 to 2.78 Å (of which 1 Mg is now 3.63 Å away), and lies 0.6 Å off the site, and one Se atom has moved 0.9 Å towards the defect's site. At a charge of 0, with two unpaired electrons and 65% of the atoms' spin on one Ge, it has 1 Ge at 2.46 Å and 3 Mg at 2.81 to 3.01 Å, where Se had 1 Ge at 2.38 Å and 3 Mg at 2.76 to 2.78 Å. At a charge of +2, it has 3 Se at 2.51 to 2.59 Å, where Se had 1 Ge at 2.38 Å and 3 Mg at 2.76 to 2.78 Å (of which 3 Mg are now 3.26 to 4.01 Å away and 1 Ge is now 3.56 Å away), and lies 1.9 Å off the site, and one Mg atom has moved 1.1 Å away from the defect's site. At a charge of +3, with one unpaired electron and 69% of the atoms' spin on one Ge and two Se, it has 3 Se at 2.49 to 2.56 Å, where Se had 1 Ge at 2.38 Å and 3 Mg at 2.76 to 2.78 Å (of which 3 Mg are now 3.25 to 4.07 Å away and 1 Ge is now 3.82 Å away), and lies 1.9 Å off the site, and one Mg atom has moved 1.2 Å away from the defect's site.", "No charge more positive than +4 was calculated, though it may reach one, so a level may be missing. Each charge's spin was chosen at a k-point that splits degenerate levels, and in PBEsol unless another came close there, so a higher one may be the true one. Only the nearest neighbours are listed, so longer bonds may be left out.", "The charges +3 and −1 are stable by 0.08 eV at most, which is within this method's error, so they may not all be stable.", "The remaining notes are on the crystal's structure and ground state.", "Learned potentials relaxed some other structures of this formula and put them higher, and DFT didn't calculate them, so one may still be lower."]}, "run_times": {"this_property": ["Our DFT code, r²SCAN DFPT permittivity and Born charges with their ground state (28 atoms, 24 k-points, further k-points of its own for the field's response): 1.8 min on 16 vCPUs (AMD EPYC).", "Our DFT code, RPA@r²SCAN dielectric matrix at one q-point with its ground state (28 atoms, 2 k-points, 2,806 empty bands, 100 eV screening cutoff): 2.4 min on 16 vCPUs (AMD EPYC).", "Our DFT code, DD-RSH-CAM single point (28 atoms, 18 k-points): 1.9 min on 32 vCPUs (AMD EPYC).", "Our DFT code, DD-RSH-CAM's screened stand-in single point with band energies (28 atoms, 18 k-points, bands at 1 k-point): 5.2 min on 32 vCPUs (AMD EPYC).", "Our DFT code, r²SCAN single point (28 atoms, 18 k-points): 24 s on 4 vCPUs (AMD EPYC).", "Our DFT code, HSE06 single point with band energies (28 atoms, 18 k-points, bands at 1 k-point): 2.7 min on 32 vCPUs (AMD EPYC).", "Our DFT code, r²SCAN single point with band energies (28 atoms, 32 k-points, bands at 4 k-points): 13 s on 16 vCPUs (AMD EPYC).", "Our DFT code, r²SCAN DFPT Γ-point phonons, permittivity and Born charges with their ground state (28 atoms, 24 k-points, further k-points of its own for the field's response): 5.5 min on 16 vCPUs (AMD EPYC).", "pydefect, finite-size charge corrections, 34 runs: 2 to 3 s each on 4 vCPUs (AMD EPYC), summing to 84 s.", "Its runs, timed or not, include those on the perfect crystal, and the semilocal search for the defect's structures."]}}